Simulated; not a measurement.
{"formula": "La2MgCu3Ge4", "space_group": "P-4m2", "property": "orbital make-up of the electronic states", "method": {"name": "r²SCAN, with Löwdin's projections of the states", "program": "our DFT code", "known_error": "In our tests on 61 crystals, our DFT code and VASP agreed within 0.05 eV on a centre and 1 point on a share nine times in ten, but another choice of orbitals often changes a share by 10 to 60% of itself, and typically moves a centre by 0.1 eV, or by 0.3 for an early metal's d and 0.7 for a metal's p."}, "notes": ["Our DFT code projects the states on free atoms' orbitals, made orthogonal by Löwdin's method, and our own script averages over energy, so counts and shares are approximate.", "A shell's centre is the mean energy of the middle 80% of its filled states, over all its element's atoms, and its marks are the means around their 10% and 90% points. Its count includes its share of the bonds, so a formally empty shell has one too.", "Energies are from the Fermi level, and states are counted down to −12 eV, or −17 for La 5d, Ge 4s and Ge 4p. A shell may have gaps between its marks, so its centre is a mean and needn't be a level. Weight in a distant band can pull a mark far out, and the centre too.", "Densities of states are of both spins, and are converged to about 5%, except beside narrow peaks and in dips. Those at the Fermi level are averaged over about 0.1 eV, so beside a steep edge they take in its tail.", "The rest of the states lies in shells that aren't named, such as most elements' outer s, or in no orbital, as between the atoms. Most metals' empty p shells aren't projected on, so their neighbours' counts and shares take in part of that weight.", "The d shell of La is wide enough to take in part of the neighbours' states, so its weight in the filled states and at the Fermi level can be too high.", "The f shell of La is empty in the free atom, so its count is mixed in from other states, and its weight in the filled states and at the Fermi level depends much on the projection."], "structure": {"cell": {"a": 4.281, "c": 10.405}, "sites": [["La", "2g", 0, 0.5, 0.2607], ["Mg", "1a", 0, 0, 0], ["Cu", "1b", 0.5, 0.5, 0], ["Cu", "2g", 0, 0.5, 0.6203], ["Ge", "1c", 0.5, 0.5, 0.5], ["Ge", "1d", 0, 0, 0.5], ["Ge", "2g", 0, 0.5, 0.854]], "relaxed_in": "r²SCAN", "starting_structure": "a calculated one from the Alexandria database"}, "values": {"filled_shells": {"La 5d": {"electrons_per_atom": 2.3, "centre_eV": -2.67, "lower_mark_eV": -8.0, "upper_mark_eV": -0.5}, "La 4f": {"electrons_per_atom": 0.2, "centre_eV": -1.7, "lower_mark_eV": -5.2, "upper_mark_eV": -0.2}, "Cu 3d": {"electrons_per_atom": 9.7, "centre_eV": -3.38, "lower_mark_eV": -4.3, "upper_mark_eV": -2.2}, "Ge 4s": {"electrons_per_atom": 1.5, "centre_eV": -8.54, "lower_mark_eV": -10.4, "upper_mark_eV": -3.4}, "Ge 4p": {"electrons_per_atom": 3.2, "centre_eV": -2.76, "lower_mark_eV": -5.6, "upper_mark_eV": -0.7}}, "states_at_the_fermi_level_per_eV_per_atom": 0.3, "mean_states_per_eV_per_atom_in_ranges_from_the_fermi_level": {"−1.5 to 0 eV": 0.49, "−0.3 to 0 eV": 0.32, "0 to 0.3 eV": 0.28, "0 to 1.5 eV": 0.28}, "shares_at_the_fermi_level_percent": {"Ge 4p": 49, "La 5d": 22, "Cu 3d": 14, "La 4f": 6, "Ge 4s": 4, "the rest": 5}, "states_at_the_fermi_level_per_eV_per_atom_of_its_element": {"La 5d": 0.33, "La 4f": 0.087, "Cu 3d": 0.14, "Ge 4s": 0.027, "Ge 4p": 0.36}}, "ground_state": {"method": "r²SCAN", "program": "our DFT code", "energy_above_hull_meV_per_atom": 32, "magnetic_order": "none"}, "notes_on_the_results": {"notes": ["Within 1.5 eV of the Fermi level the density of states, per eV and atom and averaged over about 0.1 eV, is highest (0.76) at −1.40 eV. Within 1.5 eV of the Fermi level it is lowest (0.18) at +0.70 eV."]}, "run_times": {"this_property": ["Our DFT code, r²SCAN single point with density of states (10 atoms, 256 k-points, 1,575-point k-mesh for the density of states): 32 s on 16 vCPUs (AMD EPYC)."]}}